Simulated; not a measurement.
{"formula": "Ca2Mg3Ir2", "space_group": "C2/m", "property": "orbital make-up of the electronic states", "method": {"name": "r²SCAN, with Löwdin's projections of the states", "program": "our DFT code", "known_error": "In our tests on 61 crystals, our DFT code and VASP agreed within 0.05 eV on a centre and 1 point on a share nine times in ten, but another choice of orbitals often changes a share by 10 to 60% of itself, and typically moves a centre by 0.1 eV, or by 0.3 for an early metal's d and 0.7 for a metal's p."}, "notes": ["Our DFT code projects the states on free atoms' orbitals, made orthogonal by Löwdin's method, and our own script averages over energy, so counts and shares are approximate.", "A shell's centre is the mean energy of the middle 80% of its filled states, over all its element's atoms, and its marks are the means around their 10% and 90% points. Its count includes its share of the bonds, so a formally empty shell has one too.", "Energies are from the Fermi level, and states are counted down to −12 eV. A shell may have gaps between its marks, so its centre is a mean and needn't be a level. Weight in a distant band can pull a mark far out, and the centre too.", "Densities of states are of both spins, and are converged to about 5%, except beside narrow peaks and in dips. Those at the Fermi level are averaged over about 0.1 eV, so beside a steep edge they take in its tail.", "The empty d shell of Ca is projected on for the shares, and not for the counts.", "The d shell of Ca is wide enough to take in part of the neighbours' states, so its weight at the Fermi level can be too high.", "These states are calculated without spin–orbit coupling, which would split Ir 5d."], "caution": "Some of these results are doubtful; see the notes after them.", "structure": {"cell": {"a": 10.354, "b": 4.257, "c": 7.482, "beta": 113.86}, "sites": [["Ca", "4i", 0.3543, 0, 0.2056], ["Mg", "2a", 0, 0, 0], ["Mg", "4i", 0.1461, 0, 0.4336], ["Ir", "4i", 0.3593, 0, 0.7981]], "relaxed_in": "r²SCAN", "starting_structure": "a calculated one from the Alexandria database"}, "values": {"filled_shells": {"Ir 5d": {"electrons_per_atom": 8.8, "centre_eV": -1.98, "lower_mark_eV": -3.0, "upper_mark_eV": -1.1}}, "states_at_the_fermi_level_per_eV_per_atom": 0.4, "mean_states_per_eV_per_atom_in_ranges_from_the_fermi_level": {"−1.5 to 0 eV": 0.64, "−0.3 to 0 eV": 0.38, "0 to 0.3 eV": 0.42, "0 to 1.5 eV": 0.47}, "shares_at_the_fermi_level_percent": {"Ir 5d": 28, "Ca 3d": 20, "the rest": 52}, "states_at_the_fermi_level_per_eV_per_atom_of_its_element": {"Ca 3d": 0.29, "Ir 5d": 0.39}}, "ground_state": {"method": "r²SCAN", "program": "our DFT code", "energy_above_hull_meV_per_atom": 34, "magnetic_order": "none"}, "notes_on_the_results": {"notes": ["Within 1.5 eV of the Fermi level the density of states, per eV and atom and averaged over about 0.1 eV, is highest (1.77) at −1.40 eV. It stays above half of that from −2.83 to −1.23 eV, which reaches beyond those 1.5 eV. Within 1.5 eV of the Fermi level it is lowest (0.36) at −0.30 eV.", "The rest of the states lies in shells that aren't named, such as most elements' outer s, or in no orbital, as between the atoms. At the Fermi level it is so large that the named shells are a poor description. Most metals' empty p shells aren't projected on, so their neighbours' counts and shares take in part of that weight."]}, "run_times": {"this_property": ["Our DFT code, r²SCAN single point with density of states, 2 runs (7 atoms, 9×9×9 k-mesh, 17×17×17 k-mesh for the density of states): 44 to 47 s each on 16 vCPUs (AMD EPYC).", "Of these, the runs added for the analysis of the shells (methods run: r²SCAN) used 12 vCPU-minutes.", "Of these, the runs added for the analysis of the Fermi level (methods run: r²SCAN) used 13 vCPU-minutes.", "A calculation may also rest on runs that weren't added for it."]}}